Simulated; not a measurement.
{"formula": "Ca2MnFeO5", "space_group": "Pnma", "property": "phonon spectrum", "method": {"name": "harmonic phonons by finite displacements in r²SCAN+U", "program": "The DFT code for the forces and phonopy 4.13 for the interpolation, with our own scripts for the force constants and sums", "known_error": "In our tests of r²SCAN on magnetic insulators, mostly with a U, the highest optical frequency at Γ, without any longitudinal shift, was typically 1% from the measured one and at worst 35% (17 crystals), and the entropy, which lacks the spins' part, up to 22% too low (4)."}, "notes": ["The force constants are from frozen waves at 8 distinct wavevectors, on a superlattice that is at least 10 Å across.", "The LO–TO splitting is from Born charges and ε∞ found by perturbation theory with PBEsol+U, on the crystal as relaxed in PBEsol+U, with a U of 3.5 eV on Fe and 3.9 eV on Mn, so the longitudinal modes and the highest frequency are less sure than the rest.", "The sums over the modes are given whether or not the crystal survives to each temperature, and leave out anharmonicity, thermal expansion and the spins' part.", "An instability between the calculated wavevectors could be missed, as could a weak one to a uniform strain.", "The Debye temperature is that of a Debye spectrum with the same mean frequency, and can lie far from the usual one, which rests on the sound waves.", "The dispersion's lines are in the reciprocal axes of the conventional cell, and run from Γ up to the wave that doubles the primitive cell. A point with * is interpolated, which is least sure for the lowest branches, and can make a real mode imaginary. At ζ = 0 the longitudinal modes have their shift for that direction. Only the lowest and the highest modes are listed, and … stands for the rest.", "Wavevectors q are in the reciprocal axes of the conventional cell.", "The remaining notes are on the crystal's structure and ground state.", "In our tests on oxides, the gap in r²SCAN with a U missed measured ones by 0.5 eV on average, and was about as often too wide as too narrow.", "r²SCAN+U can choose the wrong magnetic order, or give one to a crystal that really has none."], "structure": {"cell": {"a": 5.283, "b": 15.433, "c": 5.426}, "sites": [["Ca", "8d", 0.0228, 0.1109, 0.4804], ["Mn", "4a", 0, 0, 0], ["Fe", "4c", 0.0534, 0.25, 0.9404], ["O", "4c", 0.4121, 0.25, 0.8854], ["O", "8d", 0.0288, 0.6425, 0.9319], ["O", "8d", 0.226, 0.5142, 0.2749]], "relaxed_in": "r²SCAN+U (U = 1.7 eV on Mn and 2.5 eV on Fe)", "starting_structure": "a calculated one from the Materials Project"}, "values": {"has_imaginary_modes": false, "highest_frequency_cm-1": 764, "optical_frequencies_at_gamma_cm-1": [75, 79, 93, 95, 109, 117, 135, 138, 140, 143, 146, 154, 155, 163, 167, 173, 182, 184, 186, 188, 189, 192, 198, 198, 199, 200, 201, 201, 204, 208, 211, 214, 214, 228, 231, 235, 238, 239, 242, 244, 244, 247, 255, 260, 265, 265, 265, 269, 276, 281, 290, 299, 301, 302, 306, 312, 317, 323, 323, 337, 344, 346, 347, 350, 362, 365, 367, 373, 374, 376, 392, 393, 400, 404, 410, 412, 416, 418, 435, 439, 440, 445, 449, 449, 474, 485, 487, 558, 558, 560, 565, 593, 593, 607, 608, 608, 620, 655, 663, 667, 672, 676, 722, 758, 760], "frequencies_at_zone_boundary_cm-1": {"q = (0, 1/2, 0)": [44, 44, 44, 44, 72, 72, 112, 112, 121, 121, 126, 126, 153, 153, 154, 154, 172, 172, 177, 177, 184, 184, 191, 191, 193, 193, 196, 196, 200, 200, 204, 204, 213, 213, 222, 222, 226, 226, 230, 230, 239, 239, 249, 249, 258, 258, 262, 262, 266, 266, 272, 272, 286, 286, 300, 300, 305, 305, 318, 318, 328, 328, 336, 336, 356, 356, 358, 358, 367, 367, 376, 376, 393, 393, 402, 402, 409, 409, 417, 417, 433, 433, 443, 443, 449, 449, 474, 474, 486, 486, 558, 558, 562, 562, 593, 593, 607, 607, 615, 615, 666, 666, 674, 674, 724, 724, 759, 759], "q = (0, 0, 1/2)": [65, 65, 90, 90, 102, 102, 107, 107, 126, 126, 136, 136, 137, 137, 139, 139, 150, 150, 170, 170, 173, 173, 186, 186, 189, 189, 199, 199, 203, 203, 205, 205, 214, 214, 216, 216, 229, 229, 240, 240, 244, 244, 251, 251, 252, 252, 278, 278, 281, 281, 291, 291, 292, 292, 304, 304, 304, 304, 311, 311, 320, 320, 321, 321, 332, 332, 354, 354, 362, 362, 365, 365, 366, 366, 398, 398, 408, 408, 412, 412, 432, 432, 456, 456, 478, 478, 482, 482, 531, 531, 532, 532, 559, 559, 590, 590, 614, 614, 641, 641, 669, 669, 675, 675, 757, 757, 758, 758], "q = (0, 1/2, 1/2)": [66, 66, 92, 92, 100, 100, 105, 105, 124, 124, 136, 136, 138, 138, 144, 144, 156, 156, 162, 162, 172, 172, 186, 186, 188, 188, 194, 194, 204, 204, 205, 205, 214, 214, 227, 227, 228, 228, 236, 236, 243, 243, 247, 247, 256, 256, 275, 275, 286, 286, 289, 289, 297, 297, 303, 303, 306, 306, 307, 307, 315, 315, 324, 324, 333, 333, 353, 353, 363, 363, 364, 364, 367, 367, 395, 395, 410, 410, 416, 416, 425, 425, 464, 464, 470, 470, 485, 485, 531, 531, 532, 532, 559, 559, 589, 589, 617, 617, 638, 638, 669, 669, 674, 674, 756, 756, 759, 759], "q = (1/2, 0, 0)": [81, 81, 94, 94, 107, 107, 112, 112, 113, 113, 130, 130, 134, 134, 146, 146, 147, 147, 165, 165, 167, 167, 189, 189, 189, 189, 200, 200, 213, 213, 215, 215, 224, 224, 230, 230, 230, 230, 247, 247, 259, 259, 259, 259, 266, 266, 272, 272, 278, 278, 291, 291, 298, 298, 312, 312, 314, 314, 324, 324, 324, 324, 334, 334, 336, 336, 346, 346, 350, 350, 361, 361, 372, 372, 389, 389, 399, 399, 421, 421, 428, 428, 453, 453, 457, 457, 466, 466, 537, 537, 538, 538, 569, 569, 574, 574, 618, 618, 635, 635, 671, 671, 674, 674, 752, 752, 755, 755], "q = (1/2, 1/2, 0)": [87, 87, 87, 87, 109, 109, 109, 109, 119, 119, 119, 119, 144, 144, 144, 144, 155, 155, 155, 155, 176, 176, 176, 176, 199, 199, 199, 199, 207, 207, 207, 207, 231, 231, 231, 231, 240, 240, 240, 240, 262, 262, 262, 262, 267, 267, 267, 267, 283, 283, 283, 283, 304, 304, 304, 304, 317, 317, 317, 317, 332, 332, 332, 332, 340, 340, 340, 340, 358, 358, 358, 358, 378, 378, 378, 378, 409, 409, 409, 409, 441, 441, 441, 441, 463, 463, 463, 463, 538, 538, 538, 538, 572, 572, 572, 572, 626, 626, 626, 626, 673, 673, 673, 673, 754, 754, 754, 754], "q = (1/2, 0, 1/2)": [93, 93, 95, 95, 118, 118, 121, 121, 130, 130, 131, 131, 136, 136, 141, 141, 152, 152, 155, 155, 159, 159, 163, 163, 173, 173, 191, 191, 209, 209, 213, 213, 215, 215, 221, 221, 230, 230, 236, 236, 251, 251, 253, 253, 265, 265, 273, 273, 275, 275, 293, 293, 305, 305, 308, 308, 314, 314, 317, 317, 325, 325, 336, 336, 343, 343, 353, 353, 358, 358, 362, 362, 381, 381, 382, 382, 402, 402, 433, 433, 446, 446, 462, 462, 480, 480, 483, 483, 566, 566, 576, 576, 591, 591, 592, 592, 605, 605, 634, 634, 670, 670, 676, 676, 704, 704, 713, 713], "q = (1/2, 1/2, 1/2)": [93, 93, 93, 93, 122, 122, 122, 122, 127, 127, 127, 127, 140, 140, 140, 140, 152, 152, 152, 152, 162, 162, 162, 162, 185, 185, 185, 185, 201, 201, 201, 201, 224, 224, 224, 224, 232, 232, 232, 232, 257, 257, 257, 257, 264, 264, 264, 264, 282, 282, 282, 282, 310, 310, 310, 310, 314, 314, 314, 314, 329, 329, 329, 329, 351, 351, 351, 351, 360, 360, 360, 360, 380, 380, 380, 380, 415, 415, 415, 415, 458, 458, 458, 458, 481, 481, 481, 481, 570, 570, 570, 570, 592, 592, 592, 592, 619, 619, 619, 619, 674, 674, 674, 674, 709, 709, 709, 709]}, "dispersion_cm-1": {"(ζ, 0, 0)": {"ζ = 0": [0, 0, 0, 75, 79, 93, 95, 109, 117, 138, 140, 143, 146, 146, 154, 155, 163, "…", 674, 713, 722, 758, 760], "ζ = 1/4*": [60, 60, 72, 88, 94, 102, 103, 110, 124, 126, 128, 136, 148, 149, 153, "…", 675, 727, 731, 760, 763], "ζ = 1/2": [81, 81, 94, 94, 107, 107, 112, 112, 113, 113, 130, 130, 134, 134, 146, 146, 147, 147, 165, 165, 167, 167, 189, 189, 189, 189, 200, 200, 213, 213, "…", 635, 635, 671, 671, 674, 674, 752, 752, 755, 755]}, "(0, ζ, 0)": {"ζ = 0": [0, 0, 0, 76, 79, 93, 95, 109, 117, 135, 138, 140, 143, 146, 154, 155, 163, "…", 676, 716, 722, 758, 760], "ζ = 1/4*": [22, 22, 37, 64, 65, 101, 104, 105, 119, 120, 133, 134, 149, 151, 154, "…", 675, 719, 724, 758, 760], "ζ = 1/2": [44, 44, 44, 44, 72, 72, 112, 112, 121, 121, 126, 126, 153, 153, 154, 154, 172, 172, 177, 177, 184, 184, 191, 191, 193, 193, 196, 196, 200, 200, "…", 615, 615, 666, 666, 674, 674, 724, 724, 759, 759]}, "(0, 0, ζ)": {"ζ = 0": [0, 0, 0, 75, 79, 93, 95, 109, 117, 135, 138, 141, 143, 146, 154, 155, 163, "…", 676, 722, 722, 758, 760], "ζ = 1/4*": [57, 61, 62, 85, 90, 98, 104, 110, 122, 124, 135, 141, 146, 149, 150, "…", 675, 734, 736, 762, 764], "ζ = 1/2": [65, 65, 90, 90, 102, 102, 107, 107, 126, 126, 136, 136, 137, 137, 139, 139, 150, 150, 170, 170, 173, 173, 186, 186, 189, 189, 199, 199, 203, 203, "…", 641, 641, 669, 669, 675, 675, 757, 757, 758, 758]}}, "density_of_states": {"bin_width_cm-1": 40, "percent_of_modes": [0, 2, 6, 9, 10, 11, 9, 9, 8, 7, 5, 5, 2, 1, 5, 3, 4, 0, 3, 0]}, "mean_frequency_cm-1": 332, "mean_frequency_by_element_cm-1": {"Ca": 213, "Mn": 286, "Fe": 274, "O": 400}, "debye_temperature_of_the_mean_frequency_K": 637, "widest_gap_cm-1": 28, "branch_groups": [{"branches": 100, "range_cm-1": [0, 655], "kinetic_energy_percent": {"O": 53, "Ca": 24, "Mn": 12, "Fe": 12}}, {"branches": 4, "range_cm-1": [663, 676], "kinetic_energy_percent": {"O": 96}}, {"branches": 4, "range_cm-1": [704, 764], "kinetic_energy_percent": {"O": 90}}], "zero_point_energy_meV_per_atom": 61.7, "vibrational_free_energy_meV_per_atom": {"50 K": 62, "100 K": 60, "200 K": 51, "298 K": 35, "600 K": -54, "1000 K": -227}, "vibrational_entropy_J_per_K_mol_atoms": {"50 K": 0.9, "100 K": 4.4, "200 K": 12.7, "298 K": 19.9, "600 K": 35.2, "1000 K": 47.4}, "isochoric_heat_capacity_J_per_K_mol_atoms": {"50 K": 2.4, "100 K": 8.1, "200 K": 16.0, "298 K": 19.8, "600 K": 23.4, "1000 K": 24.4}, "isochoric_specific_heat_at_298_K_J_per_g_K": 0.657, "mean_on_site_force_constant_N_per_m": {"Ca": 125, "Mn": 324, "Fe": 344, "O": 181}, "rms_displacement_along_one_axis_at_298_K_Å": {"Ca": 0.086, "Mn": 0.066, "Fe": 0.072, "O": 0.089}, "rms_displacement_along_one_axis_at_0_K_Å": {"Ca": 0.049, "Mn": 0.038, "Fe": 0.04, "O": 0.059}, "rms_displacement_by_axis_at_298_K_Å": {"Ca": {"a": 0.094, "b": 0.078, "c": 0.086}, "Mn": {"a": 0.055, "b": 0.083, "c": 0.056}, "Fe": {"a": 0.075, "b": 0.065, "c": 0.076}, "O": {"a": 0.092, "b": 0.088, "c": 0.087}}}, "ground_state": {"method": "r²SCAN+U", "program": "dft", "energy_above_hull_meV_per_atom": 6, "magnetic_order": "antiferromagnetic"}, "notes_on_the_results": {"notes": ["The optical frequencies at Γ are without the shift of the longitudinal modes, which takes none above the highest.", "The zone's boundary is listed only where a wave doubles the cell. The softest mode there has 32% of its kinetic energy on Ca, 28% on O, 22% on Mn and 18% on Fe, and moves the atoms mostly along a.", "The forces are those of its calculated antiferromagnetic order at 0 K."]}, "run_times": {"this_property": ["r²SCAN+U single point, 137 runs (spin-polarised): from 56 s (36 atoms, 64 k-points) to 4.3 min (72 atoms, 32 k-points) on 16 vCPUs, summing to 5.2 h.", "PBEsol+U single point, 2 runs (36 atoms, 18 k-points, spin-polarised): 29 to 35 s each on 4 vCPUs (AMD EPYC).", "PBEsol+U single point (36 atoms, 100 k-points, spin-polarised): 38 s on 16 vCPUs (AMD EPYC).", "PBEsol+U search for the lowest filling of the orbitals (36 atoms, 9 k-points, spin-polarised, light settings): 28 s on 4 vCPUs (AMD EPYC).", "PBEsol+U relaxation (36 atoms, 18 k-points, spin-polarised, 6 steps): 29 s on 16 vCPUs (AMD EPYC).", "PBEsol+U single point with band energies, 2 runs (36 atoms, 100 k-points, spin-polarised): 41 s (bands at 11 k-points) and 65 s (bands at 64 k-points) on 16 vCPUs (AMD EPYC).", "PBEsol+U DFPT permittivity and Born charges with their ground state (36 atoms, 50 k-points, further k-points of its own for the field's response, spin-polarised): 5.0 min on 16 vCPUs (AMD EPYC).", "phonopy, phonon spectrum and thermal properties from given force constants (36 atoms): 7 s on 4 vCPUs (AMD EPYC).", "phonopy, phonon density of states from given force constants (36 atoms): 3 s on 4 vCPUs (AMD EPYC).", "phonopy, phonon dispersion from given force constants (36 atoms): 3 s on 4 vCPUs (AMD EPYC).", "Together these used 85 vCPU-hours."]}}